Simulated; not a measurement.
{"formula": "Ba4Sn3O10", "space_group": "I4/mmm", "property": "quasiparticle band gap", "method": {"name": "G₀W₀ from r²SCAN, without phonons or spin–orbit coupling, but for the values that name the coupling", "program": "dft", "known_error": "In our tests on 25 oxides such as SnO₂, CaO and LaAlO₃, G₀W₀ from r²SCAN missed 12 measured band gaps by 0.4 eV on average, either way, and lay 0.3 above 13 edges of absorption."}, "notes": ["For the gap with spin–orbit coupling, each band edge is moved as the coupling moves it in r²SCAN.", "Excitons absorb light below this gap: by some tens of meV in a covalent semiconductor, by up to several tenths of an eV in an oxide, and by 1 to 4 eV where molecular ions or separate groups, such as NO₂⁻ or VO₄³⁻, hold them.", "The DFT code gives the quasiparticle levels, and our own scripts extrapolate them in plane waves and k-points and interpolate them onto a denser mesh of k-points.", "Coordinates of k are in the reciprocal axes of the conventional cell."], "values": {"band_gap_eV": 3.53, "gap_type": "indirect", "valence_top_at": "zone-boundary point k = (0.5, 0.5, 0)", "conduction_bottom_at": "Γ", "least_direct_gap_eV": 3.86, "least_direct_gap_at": "Γ", "numerical_error_eV": 0.07, "quasiparticle_weight_at_valence_top": 0.77, "quasiparticle_weight_at_conduction_bottom": 0.83, "gap_between_the_same_states_in_r²SCAN_eV": 2.2, "gap_between_the_same_states_with_bare_exchange_eV": 11.1, "band_gap_with_spin_orbit_eV": 3.54, "least_direct_gap_with_spin_orbit_eV": 3.81}, "structure": {"cell": {"a": 4.143, "c": 29.83}, "sites": [["Ba", "4e", 0, 0, 0.2969], ["Ba", "4e", 0, 0, 0.4313], ["Sn", "2a", 0, 0, 0], ["Sn", "4e", 0, 0, 0.1387], ["O", "4c", 0, 0.5, 0], ["O", "4e", 0, 0, 0.0692], ["O", "4e", 0, 0, 0.2078], ["O", "8g", 0, 0.5, 0.1379]], "relaxed_in": "r²SCAN", "starting_structure": "a calculated one from the Alexandria database"}, "ground_state": {"method": "r²SCAN", "program": "dft", "energy_above_hull_meV_per_atom": 0, "band_gap_eV": 2.2, "band_gap_with_spin_orbit_eV": 2.2, "magnetic_order": "none"}, "notes_on_the_results": {"notes": ["On 25 k-points, with the screening and the empty bands cut off at 100 eV, G₀W₀'s gap is an unconverged 3.29 eV. Extrapolating the mesh, from 9 and 25 points, changes that by 0.00 eV. Extrapolating the basis, by runs with harder PAW files and cutoffs of up to 260 eV on a coarser mesh, and by a remainder that is fitted to higher cutoffs in small cells, changes it by +0.24 eV. An edge lies between the mesh's points, where the correction is interpolated. The numerical error is about ±0.07 eV, mostly from the basis.", "Spin–orbit coupling changes r²SCAN's gap by under 0.02 eV."]}, "run_times": {"this_property": ["G₀W₀@r²SCAN quasiparticle energies with their ground state, 3 runs (17 atoms, 652 bands, 100 eV screening cutoff): from 22 s (9 k-points) to 49 s (25 k-points) on 4 vCPUs (AMD EPYC), summing to 2.0 min.", "G₀W₀@r²SCAN quasiparticle energies with their ground state, 2 runs (17 atoms, 16 k-points): 35 s (708 bands, 105 eV screening cutoff) and 74 s (1,315 bands, 165 eV screening cutoff) on 16 vCPUs (AMD EPYC).", "G₀W₀@r²SCAN quasiparticle energies with their ground state (17 atoms, 16 k-points, 2,520 bands, 260 eV screening cutoff): 3.8 min on 60 vCPUs (AMD EPYC).", "r²SCAN single point with band energies (17 atoms, 49 k-points, bands at 4 k-points): 10 s on 4 vCPUs (AMD EPYC).", "r²SCAN+SOC single point with band energies (17 atoms, 49 k-points, with a search for the band edges over many further k-points): 22 s on 16 vCPUs (AMD EPYC).", "Together these used 4.5 vCPU-hours."]}}